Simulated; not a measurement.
{"formula": "CrFeB", "space_group": "Fmmm", "property": "magnetic moments under pressure", "method": {"name": "r²SCAN, from cells of slightly less and more volume with the shape and atoms relaxed, at 0 K", "program": "dft", "known_error": "In our tests of r²SCAN on three strongly magnetic metals, the net moment's fall with pressure was within 12% of the measured one in two of them, but three times too small in YFe₂, and in 29 crystals whose d ln m/d ln V was 1 or more, another meta-GGA found no magnetic order in half, and typically differed by a factor of two in the rest."}, "notes": ["The remaining notes are on the crystal's structure and ground state.", "r²SCAN puts the magnetic metals Cr, Fe and Co too low in energy beside many of their compounds, so one that has been made can seem unstable, most of all where that element is among its competing phases.", "r²SCAN can give a metal moments that are too large, or that the real one lacks, and can choose the wrong order."], "caution": "The crystal's structure or ground state is in some doubt; see the notes after the results.", "structure": {"cell": {"a": 4.192, "b": 7.218, "c": 7.336}, "sites": [["Cr", "8h", 0, 0.1676, 0], ["Fe", "8i", 0, 0, 0.3305], ["B", "8f", 0.25, 0.25, 0.25]], "relaxed_in": "r²SCAN", "starting_structure": "a calculated one from the Open Quantum Materials Database"}, "values": {"log_moment_slope_with_log_volume": 2.15, "hydrostatic_bulk_modulus_GPa": 229}, "ground_state": {"method": "r²SCAN", "program": "dft", "energy_above_hull_meV_per_atom": 118, "magnetic_order": "antiferromagnetic", "kind_of_order_is_decided_in_this_method": false}, "notes_on_the_results": {"notes": ["With 2% less and more volume (steps of 0.02 in ln V), and the shape and atoms relaxed, in the same magnetic order, the pressure changes by +4.78 and −4.37 GPa, which is a bulk modulus of 229 GPa. Each 1% of volume changes a by 0.34%, b by 0.36% and c by 0.31%.", "The integral of the spin density's size, which is 1.17 μB per atom, changes by −4.40% when squeezed and by +4.20% when stretched, so d ln m/d ln V is 2.15.", "The remaining notes are on the crystal's structure and ground state.", "The magnetic order is undecided, since the lowest states are too close to rank with confidence."]}, "run_times": {"this_property": ["r²SCAN relaxation in a fixed cell, 6 runs (24 atoms, 432 k-points, spin-polarised): from 37 s (1 step) to 2.0 min (4 steps) on 16 vCPUs (Intel Xeon), summing to 6.7 min."]}}